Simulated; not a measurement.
{"reaction": "[InBr3]2 → 2 InBr3", "what": "Splitting the dimer of indium tribromide, in the gas", "about": "Each species is calculated as one uncharged molecule in vacuum, in its lowest form found, whatever its form in a real solid, liquid or vapour. Molecules are chosen to fill series, and some have never been made.", "series": ["Splitting the dimer of MBr3, in the gas", "Splitting the dimer of InZ3, in the gas"], "method": {"program": "The DFT code, in Gaussian basis sets, with all electrons and scalar relativity (X2C).", "structures": "Shapes, conformers and spins were searched with the learned potential OrbMol-v2. The lowest few of each spin were then relaxed in PBE0-D3(BJ), which also gave the harmonic vibrations. That used x2c-TZVPPall on C and H, and the energies' basis on other atoms.", "energies": "Single points on those structures, each with a search for lower electronic states, in x2c-TZVPPall (quadruple zeta from K on) with added diffuse functions, and with no counterpoise correction. Open shells are unrestricted, and so is a singlet where that lowers it. Each species has the spin that is lowest in ωB97M-V, which is the main method. ωB97M(2) is a double hybrid.", "CCSD(T)": "On restricted Hartree–Fock orbitals, in x2c-TZVPPall, plus MP2's change on going to x2c-QZVPPall with added diffuse functions. Hf to Hg instead have cc-pwCVTZ-PP and cc-pwCVQZ-PP, with core potentials. The valence is correlated, with any shells just under it, and the rest is frozen. It isn't extrapolated to a complete basis.", "thermal_terms": "An ideal gas at 1 bar, of rigid rotors with PBE0-D3(BJ)'s unscaled harmonic vibrations. The entropy of modes under about 100 cm⁻¹ is damped by Grimme's formula. Only one conformer counts, so entropies and free energies of floppy molecules are rough. All the methods share these terms, and the spin–orbit shift.", "charges_and_bond_orders": "Intrinsic charges and spin populations come from the DFT code's own form of intrinsic atomic orbitals, and bond orders are Wiberg–Mayer indices in similar orbitals.", "spin_orbit_coupling": "Its shift is that of self-consistent two-component PBE0, in a triple-zeta basis with spin–orbit core potentials on heavy atoms. A light degenerate radical has its first-order lowering instead, and a free F, Cl or Br atom has its hydride's shift plus that lowering (an atom's from the DFT code's built-in PBE atom)."}, "check_against_measurements": "On 20 measured enthalpies of splitting dimers (halides of Li, Na, K, Al, Ga, In, Sn and Fe, and Al2Me6), ωB97M-V is off by a mean of 5 kJ/mol (3.1%), and passes the marks that were set beforehand. Its changes between like molecules are 14% off, and 28 of the 28 clear ones have the right sign. The other methods' mean errors are PBE0-D3(BJ) 3.7%, r²SCAN-D4 3.7%, ωB97M(2) 2.9%, CCSD(T) 1.5% on 12. CCSD(T)'s leaves out 2 cases with a free Cu atom or opposed spins, withheld by a rule made after this check showed that such values can be far off.", "check_of_the_search": "Of 139 random reactions that were searched again, with 2.5 times the effort and other random starts, 0 of 263 species and 2 of 32 saddles came out over 4 kJ/mol lower. The largest fall in a barrier was 41 kJ/mol (13%). The reaction enthalpies moved by a mean of 0.1 kJ/mol (0.04%). That leaves out 1 whose repeat hadn't ended.", "products_less_reactants": {"enthalpy_at_298_K_kJ_per_mol": {"ωB97M-V": 110.6, "PBE0-D3(BJ)": 110.5, "r²SCAN-D4": 110.8, "ωB97M(2)": 114.1, "CCSD(T)": 113.7}, "agreement": "The 5 values agree on its sign. They span 4 kJ/mol, or 3% of ωB97M-V's.", "its_parts_kJ_per_mol": {"ωB97M-V electronic energy": 116.2, "spin–orbit shift": -0.7, "PBE0-D3(BJ) zero-point energy": -1.8, "heating to 298 K": -3.2}, "PBE0-D3(BJ)_entropy_at_298_K_J_per_mol_K": 172, "ωB97M-V_Gibbs_energy_at_1_bar_kJ_per_mol": {"298 K": 59, "500 K": 21, "700 K": -17}, "D3(BJ)_dispersion's_part_of_PBE0's_value_kJ_per_mol": 22.2}, "ceilings_on_the_rate": {"method": "A rough ceiling, as no path was searched: the equilibrium constant, times the rate at which the two products would rejoin if every collision of hard spheres 5 Å across did so, and at most kT/h. A barrier to rejoining, a change of spin or the need to line up makes the real rate lower, perhaps by powers of ten. It's the forward rate alone, in the high-pressure limit, so a small molecule at a reactor's pressure can be far slower, and a surface far faster. The rates aren't checked against measurements, and an error of 10 kJ/mol changes one 8-fold at 300 °C. The methods share their entropies, whose error can be tenfold too, and isn't in the spread.", "200 °C": {"log10_of_the_rate_per_s": {"ωB97M-V": 6.3, "PBE0-D3(BJ)": 6.3, "r²SCAN-D4": 6.3, "ωB97M(2)": 5.9, "CCSD(T)": 5.9}, "spread_across_methods_in_powers_of_ten": 0.4, "in_ωB97M-V": {"set_by": "the products' parting", "ΔH_kJ_per_mol": 108, "log10_of_the_prefactor_of_exp(−ΔH/RT)_per_s": 18.2}}, "300 °C": {"log10_of_the_rate_per_s": {"ωB97M-V": 8.5, "PBE0-D3(BJ)": 8.5, "r²SCAN-D4": 8.5, "ωB97M(2)": 8.2, "CCSD(T)": 8.2}, "spread_across_methods_in_powers_of_ten": 0.3, "in_ωB97M-V": {"set_by": "the products' parting", "ΔH_kJ_per_mol": 106, "log10_of_the_prefactor_of_exp(−ΔH/RT)_per_s": 18.1}}, "400 °C": {"log10_of_the_rate_per_s": {"ωB97M-V": 10.0, "PBE0-D3(BJ)": 10.0, "r²SCAN-D4": 10.0, "ωB97M(2)": 9.8, "CCSD(T)": 9.8}, "spread_across_methods_in_powers_of_ten": 0.3, "in_ωB97M-V": {"set_by": "the products' parting", "ΔH_kJ_per_mol": 104, "log10_of_the_prefactor_of_exp(−ΔH/RT)_per_s": 18.1}}}, "species": [{"species": "[InBr3]2", "name": "indium tribromide dimer", "formula": "Br6In2", "spin": "singlet", "starts_relaxed": {"by the learned potential": 40, "by DFT, until clearly higher": 4}, "in_PBE0-D3(BJ)": {"bonds_to_the_centre": [{"ligand": "Br", "count": 2, "binds": "bridging", "distances_Å": {"In–Br": [2.648, 2.648]}, "sum_of_those_bonds'_orders": 1.11, "ligand's_intrinsic_charge_e": -0.19}, {"ligand": "Br", "count": 4, "distances_Å": {"In–Br": 2.438}, "bond_order": 0.97, "relaxed_force_constant_N_per_m": 194, "ligand's_intrinsic_charge_e": -0.27}], "angles_degrees": {"Br–In–Br": [91, 109, 125]}, "distance_between_the_centres_Å": 3.713, "bond_order_between_the_centres": 0.03, "centre's_charge_e": {"intrinsic": 0.73, "Bader": 1.45}, "dipole_moment_D": 0.01, "highest_filled_level_eV": -8.73, "orbital_gap_eV": 5.67, "zero_point_energy_kJ_per_mol": 13.5, "entropy_at_298_K_J_per_mol_K": 557, "strongest_harmonic_infrared_bands_[cm⁻¹,km/mol]": [[168, 51], [194, 29], [232, 70], [292, 75]], "atoms_Å": "In 0.000 0.000 0.000; Br -0.815 0.980 -2.320; Br -0.829 1.434 1.789; Br -0.186 -2.431 -0.063; In 1.687 1.658 -2.862; Br 2.503 0.673 -0.545; Br 2.512 0.231 -4.659; Br 1.877 4.088 -2.789"}}, {"species": "InBr3", "name": "indium tribromide", "formula": "Br3In", "spin": "singlet", "starts_relaxed": {"by the learned potential": 16, "by DFT, until clearly higher": 3}, "in_PBE0-D3(BJ)": {"bonds_to_the_centre": [{"ligand": "Br", "count": 3, "distances_Å": {"In–Br": 2.436}, "bond_order": 0.98, "relaxed_force_constant_N_per_m": 194, "ligand's_intrinsic_charge_e": -0.27}], "angles_degrees": {"Br–In–Br": [120]}, "centre's_charge_e": {"intrinsic": 0.81, "Bader": 1.43}, "dipole_moment_D": 0.01, "highest_filled_level_eV": -8.71, "orbital_gap_eV": 5.73, "zero_point_energy_kJ_per_mol": 5.9, "entropy_at_298_K_J_per_mol_K": 365, "strongest_harmonic_infrared_bands_[cm⁻¹,km/mol]": [[285, 93]], "atoms_Å": "In 0.000 0.000 0.000; Br 0.646 -1.495 -1.812; Br -0.033 2.409 -0.359; Br -0.618 -0.919 2.170"}}], "notes_on_the_results": {"remarks": ["The dimer is bridged by 2 Br."]}, "run_times": ["search over shapes, conformers and spins, with the learned potential OrbMol-v2, 2 runs (4 to 8 atoms): 16 to 47 s each on 4 vCPUs (AMD EPYC).", "PBE0-D3(BJ) relaxations and vibrations, in the DFT code (8 atoms): 1,764 s on 8 vCPUs (AMD EPYC).", "single points in four functionals, with PBE0's charges and bond orders, in the DFT code (8 atoms): 294 s on 8 vCPUs (AMD EPYC).", "PBE0-D3(BJ) relaxations and vibrations, in the DFT code (4 atoms): 284 s on 4 vCPUs (AMD EPYC).", "single points in four functionals, with PBE0's charges and bond orders, in the DFT code (4 atoms): 57 s on 4 vCPUs (AMD EPYC).", "PBE0 single points without and with spin–orbit coupling, in the DFT code (8 atoms): 32 s on 8 vCPUs (AMD EPYC).", "CCSD(T) in a triple-zeta basis, and MP2 in a quadruple-zeta one, in the DFT code (8 atoms): 21 s on one H200.", "PBE0 single points without and with spin–orbit coupling, in the DFT code (4 atoms): 7 s on 4 vCPUs (AMD EPYC).", "CCSD(T) in a triple-zeta basis, and MP2 in a quadruple-zeta one, in the DFT code (4 atoms): 29 s on 16 vCPUs (AMD EPYC)."]}